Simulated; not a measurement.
{"formula": "Sc4Rh3Au", "space_group": "P4/mmm", "property": "optical response and colour of a metal", "method": {"name": "r²SCAN", "program": "dft", "known_error": "In our tests on 21 metals, its reflectance near 633 nm missed the measured one by 4 percentage points in the median, but by 19 to 28 in copper, TiN and AuAl₂, and in an earlier test by 38 in VN."}, "notes": ["The spectrum is that of independent particles, without local fields or spin–orbit coupling. The free electrons' damping isn't calculated, but taken as 0.1 eV. The transitions between bands are smeared by 0.1 eV, and their lifetimes, which would smooth peaks and dips, are left out.", "A reflectance is a flat surface's at normal incidence, and the colour is that of its mirror reflection in daylight. They and ε are means over polarisations. The film is free-standing and has that mean ε, and the sunlight is AM1.5G. The sphere is far smaller than the wavelength, and a value for a range is a mean over photon energy. The dip is the lowest clear local minimum from 390 to 750 nm, and its place is only rough.", "The lowest plasmon is taken as the first energy at which ε₁ rises through zero with an ε₂ under 2, or under 5 if that zero is sharp. The strongest peak of energy loss can lie far higher. Over 8 eV ε₁ often grazes zero, so the plasmon can be many eV wide, and another zero could have counted. Its energy hasn't been tested against measurement."], "structure": {"cell": {"a": 3.199, "c": 13.504}, "sites": [["Sc", "2g", 0, 0, 0.1203], ["Sc", "2g", 0, 0, 0.362], ["Rh", "1c", 0.5, 0.5, 0], ["Rh", "2h", 0.5, 0.5, 0.2424], ["Au", "1d", 0.5, 0.5, 0.5]], "relaxed_in": "r²SCAN", "starting_structure": "a guess, made by putting other elements into another crystal's structure, and relaxing or resizing it with learned potentials"}, "values": {"unscreened_plasma_energy_of_free_electrons_eV": 4.86, "least_unscreened_plasma_energy_over_polarisations_eV": 4.5, "polarisation_of_plasmon_and_onset": "along c", "lowest_plasmon_eV": 11.14, "interband_onset_eV": null, "reflectance_percent": {"450 nm": 30, "550 nm": 42, "633 nm": 59, "650 nm": 61}, "permittivity_at_633_nm": {"ε1": -5.9, "ε2": 8.2}, "dip_in_reflectance": {"wavelength_nm": 410, "reflectance_percent": 28}, "interband_ε2": {"0.5 eV": 58, "0.75 eV": 48, "1 eV": 33, "1.25 eV": 22, "1.5 eV": 16, "2 eV": 7.6, "3 eV": 6.5, "5 eV": 12}, "plasmonic_quality_−ε1/ε2_at_633_nm": 0.72, "colour_CIELAB": {"L*": 72, "a*": 11, "b*": 18, "C*": 21}, "sunlight_absorbed_by_an_opaque_piece_percent": 40, "daylight_through_a_10_nm_film_percent": 51, "width_of_hyperbolic_range_eV": 0.0, "absorption_of_a_small_sphere_in_water_um2_per_um3": {"400 to 700 nm": 24, "700 to 1350 nm": 5.5}, "mean_interband_ε2_from_800_to_2500_nm": 34}, "ground_state": {"method": "r²SCAN", "program": "dft", "energy_above_hull_meV_per_atom": 15, "magnetic_order": "none"}, "notes_on_the_results": {"notes": ["The free electrons' plasma energy is 4.86 eV (4.5 across c and 5.5 along c). The plasmon is given for light polarised along c, where the crystal conducts best. That polarisation's ε₁ first rises through zero at 2.46 eV, but with an ε₂ of 4.7 that is too damped to count as a plasmon. With such a loss a zero counts only if its width is under a fifth of its energy, and this one's width is 0.75 eV. The lowest zero that is sharp, or has little loss, is the plasmon at 11.14 eV.", "Up to 8 eV, the mean ε₂ of the transitions between bands has a local peak of 20 at 4.3 eV. For light polarised along c, the ε₂ of the transitions between bands is already over 1 at 0.3 eV, the lowest energy that is looked at, so no onset is given. A clear window, in which it stays under 1 just above the plasmon, is looked for only where the plasmon lies under 5 eV.", "At 633 nm, by axis, ε is −4.5 + 9.1i across c and −8.8 + 6.4i along c. Depending on the polarisation, it reflects 54% across c and 71% along c, a contrast of 17 points.", "Between 0.5 and 5 eV, a small sphere of it in water absorbs with its most prominent peak at 2.24 eV, where its cross-section for each volume is 35 μm² per μm³ and ε is −3.2 + 4.9i for the polarisation that absorbs most. By 5 eV that cross-section has risen further, to 45. The sphere's plasmon needs ε₁ near −3.5 and a small ε₂.", "From 4.34 eV to 4.49 eV, ε₁ is negative for one polarisation and positive for another, and that is the widest of several such stretches. But to count as hyperbolic it has to be larger in size than ε₂ in both, and no such range is 0.05 eV wide. Within that stretch it comes nearest at 4.44 eV, where ε is −1.5 + 17i across c and 2.3 + 22i along c."]}, "run_times": {"this_property": ["r²SCAN single point with independent-particle optics (8 atoms, 484 k-points, 242-point k-mesh for the optics, 135 bands, k·p interpolation between the k-points): 2.0 min on 4 vCPUs (AMD EPYC)."]}}